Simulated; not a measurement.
{"formula": "Nb3SI3Cl4", "space_group": "P3m1", "property": "band gap", "method": {"name": "HSE06, without phonons or spin–orbit coupling, but for the values that name the coupling", "program": "dft", "known_error": "We have no test on such crystals, and in our tests on other compounds of early transition metals HSE06 was usually wider than the measured gap, mostly an edge of absorption, by 0.4 to 1.0 eV."}, "notes": ["The change that spin–orbit coupling makes to the gap is from HSE06 made self-consistent with it."], "structure": {"cell": {"a": 7.236, "c": 6.348}, "sites": [["Nb", "3d", 0.132, 0.868, 0], ["S", "1a", 0, 0, 0.2707], ["I", "3d", 0.5029, 0.4971, 0.2569], ["Cl", "1b", "1/3", "2/3", 0.8104], ["Cl", "3d", 0.8371, 0.1629, 0.756]], "relaxed_in": "r²SCAN+rVV10", "starting_structure": "a calculated one, made by putting other elements into a structure from the Materials Project or the Crystallography Open Database and relaxing it with the learned potential PET-OMat"}, "values": {"band_gap_eV": 1.62, "gap_type": "indirect", "valence_top_at": "Γ", "conduction_bottom_at": "M", "least_direct_gap_eV": 1.66, "least_direct_gap_at": "Γ", "band_gap_with_spin_orbit_eV": 1.42, "least_direct_gap_with_spin_orbit_eV": 1.47}, "ground_state": {"method": "r²SCAN+rVV10", "program": "dft", "energy_above_hull_meV_per_atom": 34, "band_gap_eV": 1.03, "band_gap_with_spin_orbit_eV": 0.9, "magnetic_order": "none"}, "run_times": {"this_property": ["HSE06 single point with band energies, 2 runs (11 atoms): 24 s (18 k-points, bands at 2 k-points) and 52 s (80 k-points, bands at 5 k-points) on 16 vCPUs.", "HSE06+SOC single point with band energies (11 atoms, 18 k-points, bands at 2 k-points): 3.7 min on 16 vCPUs (Intel Xeon).", "Together these used 80 vCPU-minutes."]}}